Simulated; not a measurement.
{"formula": "KCo(HCO2)3", "space_group": "C2/c", "property": "electric field gradients and quadrupole couplings", "method": {"name": "r²SCAN+U (U = 2.3 eV on Co)", "program": "dft", "known_error": "In our tests on 74 crystals, none a known magnet or with a U, 83 quadrupole couplings lay typically 10% from the measured ones, but small ones can be far off, and in four salts with nearly degenerate d orbitals Fe's Mössbauer splittings were mostly 1.6 to 3 times too large."}, "notes": ["The gradients are for atoms at rest. Vzz is the tensor's principal value of largest size. A coupling is the size of eQVzz/h, for the isotope's tabulated quadrupole moment Q (Stone, IAEA, INDC(NDS)-0833, 2021). A site's number counts its element's sites in the structure's order.", "The gradients are those of the magnetic state, whose order, uneven filling of the orbitals or slight distortion can give a site a gradient or an asymmetry that the structure's symmetry forbids. Where it makes a site's atoms differ, the largest is given. An NQR line leaves out the hyperfine field of that order, which would split it.", "Our tests had no ²H. Where water or a CH₃, NH₃ or NH₄ group turns, a measured coupling is an average, and can be far smaller.", "The remaining notes are on the crystal's structure and ground state.", "In our tests on oxides, the gap in r²SCAN with a U missed measured ones by 0.5 eV on average, and was about as often too wide as too narrow.", "r²SCAN+U can choose the wrong magnetic order, or give one to a crystal that really has none."], "caution": "The crystal's structure or ground state is in some doubt; see the notes after the results.", "values": {"sites": {"K": {"Vzz_1e21_V_per_m2": 2.83, "asymmetry": 0.05, "isotope": "39K", "quadrupole_coupling_size_MHz": 4.13, "highest_NQR_line_MHz": 2.07}, "Co": {"Vzz_1e21_V_per_m2": 10.1, "asymmetry": 0.14, "Vzz_axis": "at 58° to its shortest bond (to O)", "isotope": "59Co", "quadrupole_coupling_size_MHz": 103, "highest_NQR_line_MHz": 22.0}, "H1": {"Vzz_1e21_V_per_m2": 2.55, "asymmetry": 0.04, "isotope": "2H", "quadrupole_coupling_size_MHz": 0.176, "highest_NQR_line_MHz": 0.134}, "H2": {"Vzz_1e21_V_per_m2": 2.55, "asymmetry": 0.04, "isotope": "2H", "quadrupole_coupling_size_MHz": 0.176, "highest_NQR_line_MHz": 0.134}, "C1": {"Vzz_1e21_V_per_m2": 4.08, "asymmetry": 0.37}, "C2": {"Vzz_1e21_V_per_m2": 3.94, "asymmetry": 0.42}, "O1": {"Vzz_1e21_V_per_m2": -12.5, "asymmetry": 0.54, "isotope": "17O", "quadrupole_coupling_size_MHz": 7.76, "highest_NQR_line_MHz": 2.21}, "O2": {"Vzz_1e21_V_per_m2": -12.4, "asymmetry": 0.59, "isotope": "17O", "quadrupole_coupling_size_MHz": 7.65, "highest_NQR_line_MHz": 2.17}, "O3": {"Vzz_1e21_V_per_m2": -11.7, "asymmetry": 0.63, "isotope": "17O", "quadrupole_coupling_size_MHz": 7.22, "highest_NQR_line_MHz": 2.03}}}, "structure": {"cell": {"a": 10.752, "b": 8.982, "c": 6.819, "beta": 94.53}, "sites": [["K", "4e", 0, 0.1019, 0.25], ["Co", "4c", 0.25, 0.25, 0], ["H", "4e", 0, 0.6206, 0.25], ["H", "8f", 0.1179, 0.4492, 0.4789], ["C", "4e", 0, 0.7434, 0.25], ["C", "8f", 0.1794, 0.4442, 0.3567], ["O", "8f", 0.07, 0.1912, 0.8785], ["O", "8f", 0.1653, 0.3336, 0.2451], ["O", "8f", 0.2452, 0.9503, 0.6585]], "relaxed_in": "r²SCAN+U (U = 2.3 eV on Co)", "starting_structure": "a measured one from the Crystallography Open Database"}, "ground_state": {"method": "r²SCAN+U", "program": "dft", "energy_above_hull_meV_per_atom": 117, "magnetic_order": "ferromagnetic", "kind_of_order_is_decided_in_this_method": false}, "notes_on_the_results": {"notes": ["Among the atoms of Co, Vzz lies along 2 different directions.", "By Löwdin's projections, Co's d orbitals hold 7.20 electrons, and dxy + dx²−y² − (dxz + dyz)/2 − dz² is +0.38, with z along the axis of Vzz. These counts move charge from anions to cations, so they compare only between sites with like neighbours, and to about 0.03 electron. A positive imbalance makes Vzz more positive, but uneven p orbitals, which aren't counted, often outweigh it.", "The remaining notes are on the crystal's structure and ground state.", "The lowest calculated mixture of competing phases rests on the fitted energy of Co, with which that metal's compounds are usually off by 0.1 eV for each of its atoms, and seldom by over 0.3. Alloys and other metal-rich compounds of Co are left out in r²SCAN+U, and one of them might lower the mixture.", "The magnetic order is undecided, since the lowest states are too close to rank with confidence.", "The gap depends on the order: in r²SCAN+U and on the same k-points, another state, with opposed spins and no net moment, has a gap that is 0.14 eV wider.", "The electrons with a U may settle in several states, and this is the lowest that a search found in this cell."]}, "run_times": {"this_property": ["r²SCAN+U single point with electric field gradients (28 atoms, 144 k-points, spin-polarised): 43 s on 16 vCPUs (AMD EPYC).", "r²SCAN+U single point (28 atoms, 144 k-points, spin-polarised): 46 s on 16 vCPUs (AMD EPYC).", "Together these used 24 vCPU-minutes."]}}